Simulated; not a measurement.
{"formula": "InGa3Se4", "space_group": "P6_3mc", "property": "effective masses", "method": {"name": "r²SCAN+rVV10 without spin–orbit coupling or phonons, as the bare bands' conductivity masses, averaged over each edge's carriers at 300 K", "program": "The DFT code and BoltzTraP2 26.3.1", "known_error": "In our tests against HSE06 with spin–orbit coupling, r²SCAN's mean masses were 8% off for the electrons of 12 semiconductors and 13% off for the holes of nine, which were mostly too light."}, "notes": ["A carrier's mass is the harmonic mean over directions.", "The distance to the next band is the least at one k-point, among the states within 0.1 eV of the edge.", "Spin–orbit coupling on its heavy atoms can change the masses markedly.", "The remaining notes are on the crystal's structure and ground state.", "The gap in r²SCAN+rVV10 is typically 20 to 30% too narrow, by our tests."], "values": {"electron_mass_mₑ": 0.15, "electron_masses_by_direction_mₑ": {"in the ab plane": 0.14, "along c": 0.15}, "electron_density_of_states_mass_mₑ": 0.14, "effective_density_of_conduction_states_at_300_K_per_cm3": 1.3e+18, "conduction_bottom_at": "Γ", "distance_to_the_next_conduction_band_eV": 0.25, "hole_mass_mₑ": 0.38, "hole_masses_by_direction_mₑ": {"in the ab plane": 1.8, "along c": 0.15}, "hole_density_of_states_mass_mₑ": 0.83, "effective_density_of_valence_states_at_300_K_per_cm3": 1.9e+19, "valence_top_at": "Γ", "distance_to_the_next_valence_band_eV": 0.3}, "structure": {"cell": {"a": 3.814, "c": 32.636}, "sites": [["In", "2a", 0, 0, 0], ["Ga", "2a", 0, 0, 0.08], ["Ga", "2b", "1/3", "2/3", 0.249], ["Ga", "2b", "1/3", "2/3", 0.3236], ["Se", "2a", 0, 0, 0.2143], ["Se", "2a", 0, 0, 0.3581], ["Se", "2b", "1/3", "2/3", 0.4577], ["Se", "2b", "1/3", "2/3", 0.6148]], "relaxed_in": "r²SCAN+rVV10", "starting_structure": "a calculated one, made by putting other elements into a structure from the Materials Project or the Crystallography Open Database and relaxing it with the learned potential PET-OMat"}, "ground_state": {"method": "r²SCAN+rVV10", "program": "dft", "energy_above_hull_meV_per_atom": 19, "magnetic_order": "none"}, "run_times": {"this_property": ["r²SCAN+rVV10 single point with band energies, 6 runs (16 atoms, 36 k-points): from 17 s (bands at 32 k-points) to 62 s (bands at 320 k-points) on 16 vCPUs (AMD EPYC), summing to 3.8 min.", "BoltzTraP2, band interpolation and Boltzmann transport (16 atoms, 4 bands, 293 irreducible k-points): 22 s on 4 vCPUs (Intel Xeon).", "Together these used 62 vCPU-minutes."]}}